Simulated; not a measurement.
{"formula": "Ti2FeRh5", "space_group": "Pbam", "property": "altermagnetism and spin splitting", "method": {"name": "r²SCAN", "program": "dft", "known_error": "Its classing of a given order agreed with a second analysis for all 137 antiferromagnets in our tests, so it is as sure as the calculated order and structure."}, "notes": ["In the calculated order, spins are parallel out to 3.96 Å, and opposed in all of the Fe–Fe pairs at 5.34 Å and in half at 5.90 Å. The real crystal's pattern can be another.", "The remaining notes are on the crystal's structure and ground state.", "r²SCAN puts the magnetic metals Cr, Fe and Co too low in energy beside many of their compounds, so one that has been made can seem unstable, most of all where that element is among its competing phases.", "r²SCAN can give a metal moments that are too large, or that the real one lacks, and can choose the wrong order."], "structure": {"cell": {"a": 5.341, "b": 10.526, "c": 3.961}, "sites": [["Ti", "4g", 0.1849, 0.3609, 0], ["Fe", "2b", 0, 0, 0.5], ["Rh", "2d", 0, 0.5, 0.5], ["Rh", "4g", 0.1983, 0.111, 0], ["Rh", "4h", 0.0651, 0.7571, 0.5]], "relaxed_in": "r²SCAN", "starting_structure": "a calculated one from the Alexandria database"}, "values": {"is_altermagnet": false, "largest_spin_moment_within_a_sphere_μB": 3.32, "best_other_order_less_best_altermagnet_meV_per_magnetic_atom": -26}, "ground_state": {"method": "r²SCAN", "program": "dft", "energy_above_hull_meV_per_atom": 5, "magnetic_order": "antiferromagnetic"}, "notes_on_the_results": {"notes": ["It isn't an altermagnet, since a translation takes one spin's atoms to the other's, which makes the two spins' bands the same at every k-point. Of the orders that were searched, the best altermagnet lies 26 meV per Fe higher."]}}